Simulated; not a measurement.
{"formula": "GaVO4", "space_group": "Cmcm", "property": "lattice thermal conductivity", "of": {"temperature_K": 300}, "method": {"name": "the phonons' Boltzmann equation with three-phonon, four-phonon and isotope scattering, and wave-like tunnelling between branches, on forces from r²SCAN", "program": "The DFT code, phono3py 4.13 and FourPhonon 1.3, with our own scripts for the force constants", "known_error": "In our test of r²SCAN near 300 K on 44 crystals that are bonded in three dimensions, it lay typically 13% above single crystals' measured values and 50% above polycrystals', and one in ten was off by a factor of 2."}, "notes": ["The crystal is taken as perfectly ordered, and any mixing of its elements on one kind of site, as in a solid solution, would usually lower the conductivity, and greatly if their masses differ widely.", "The conductivity is a mean over directions, for the perfect lattice as it is at 0 K, whether or not that survives to this temperature.", "The force constants were fitted to the forces in 118 randomly displaced supercells, with Born charges found by perturbation theory with r²SCAN.", "The strongest bonds set the cubic forces' share, which says little of a loosely held atom.", "The carriers' medians are weighted by the heat that each mode carries, and that of the free path needn't be the product of the other two. These medians follow whichever modes still carry the heat, so more scattering can raise them.", "Branches are counted from the lowest at each wavevector.", "The phonons' mesh has 810 wavevectors, and a listed mode's share of the heat is that of all its equivalent wavevectors together. The modes nearest Γ also stand for the longer waves that the mesh misses, so their shares, and those of the lowest frequencies, depend on the mesh.", "Tunnelling between branches is in the conductivity, and is left out of the shares of the heat and of the medians.", "The grains' walls are taken to scatter every phonon. The values by axis within one grain have the bulk crystal's tunnelling.", "An element's sites are numbered in the order in which the structure lists them.", "Wavevectors q are in the reciprocal axes of the conventional cell.", "The remaining notes are on the crystal's structure and ground state.", "In our tests on thirteen oxides of pentavalent V, the gap in r²SCAN was from 13% narrower than the measured one to 30% wider, and more often wider."], "structure": {"cell": {"a": 5.576, "b": 8.194, "c": 6.017}, "sites": [["Ga", "4a", 0, 0, 0], ["V", "4c", 0, 0.3579, 0.25], ["O", "8f", 0, 0.238, 0.0297], ["O", "8g", 0.2338, 0.9794, 0.25]], "relaxed_in": "r²SCAN", "starting_structure": "a calculated one from the Alexandria database"}, "values": {"conductivity_W_per_m_K": 13, "conductivity_by_axis_W_per_m_K": {"a": 15, "b": 12, "c": 11}, "isotopically_pure_conductivity_W_per_m_K": 13, "conductivity_in_100_nm_grains_W_per_m_K": 7.6, "conductivity_by_axis_within_one_100_nm_grain_W_per_m_K": {"a": 8.7, "b": 6.7, "c": 7.2}, "frequency_below_which_heat_is_carried_in_100_nm_grains_cm-1": {"50%": 108, "90%": 296}, "percent_of_heat_by_the_lowest_three_branches_in_100_nm_grains": 67, "lattice_thermal_diffusivity_mm2_per_s": 4.9, "isochoric_heat_capacity_MJ_per_m3_K": 2.6, "heat_carriers": {"median_free_path_nm": 55, "median_speed_km_per_s": 3.5, "median_lifetime_ps": 13, "percent_of_heat_capacity_that_carries_half_the_heat": 0.95}, "frequency_below_which_heat_is_carried_cm-1": {"50%": 78, "90%": 224}, "percent_of_heat_by_frequency_cm-1": {"0 to 50": 27, "50 to 100": 36, "100 to 150": 20, "150 to 200": 6, "200 to 250": 4, "250 to 300": 2, "300 to 350": 2, "over 350": 4}, "percent_of_heat_by_branch": {"1": 28, "2": 26, "3": 26, "4": 3, "5": 2, "6": 2, "7 to 36": 13}, "modes_that_carry_the_most_heat": [{"branch": 3, "at": "q = (1/9, 0, 0)", "equivalent_wavevectors": 2, "frequency_cm-1": 51, "speed_km_per_s": 7.5, "lifetime_ps": 56, "percent_of_heat": 3.2}, {"branch": 1, "at": "q = (1/9, 0, 0)", "equivalent_wavevectors": 2, "frequency_cm-1": 23, "speed_km_per_s": 3.5, "lifetime_ps": 250, "percent_of_heat": 3.1}, {"branch": 3, "at": "q = (1/9, 1/5, 0)", "equivalent_wavevectors": 4, "frequency_cm-1": 70, "speed_km_per_s": 6.8, "lifetime_ps": 30, "percent_of_heat": 2.8}, {"branch": 3, "at": "q = (0, 1/5, 0)", "equivalent_wavevectors": 2, "frequency_cm-1": 48, "speed_km_per_s": 5.8, "lifetime_ps": 57, "percent_of_heat": 2.5}, {"branch": 1, "at": "q = (0, 1/5, 0)", "equivalent_wavevectors": 2, "frequency_cm-1": 29, "speed_km_per_s": 3.6, "lifetime_ps": 140, "percent_of_heat": 2.4}, {"branch": 3, "at": "q = (1/9, 1/5, 1/9)", "equivalent_wavevectors": 8, "frequency_cm-1": 79, "speed_km_per_s": 6.3, "lifetime_ps": 14, "percent_of_heat": 1.9}, {"branch": 2, "at": "q = (1/9, 1/5, 1/9)", "equivalent_wavevectors": 8, "frequency_cm-1": 49, "speed_km_per_s": 4.0, "lifetime_ps": 35, "percent_of_heat": 1.9}, {"branch": 2, "at": "q = (1/9, 0, 1/9)", "equivalent_wavevectors": 4, "frequency_cm-1": 37, "speed_km_per_s": 4.0, "lifetime_ps": 61, "percent_of_heat": 1.7}], "heat_capacity_weighted_anharmonic_linewidth_percent_of_frequency": 1.6, "cubic_forces_at_classical_thermal_displacements_percent_of_harmonic": 13, "four_phonon_percent_of_heat_carrying_phonons_scattering": 4, "tunnelling_percent_of_conductivity": 3}, "ground_state": {"method": "r²SCAN", "program": "dft", "energy_above_hull_meV_per_atom": 0, "magnetic_order": "none"}, "notes_on_the_results": {"notes": ["The conductivity would be 4% higher without four-phonon scattering, and 1% higher in the relaxation-time approximation.", "Our own correction for the longest sound waves, which phono3py's mesh samples poorly, gives 14% of the conductivity.", "Tunnelling isn't calculated again for the mean values without four-phonon scattering, with one isotope of each element and in grains, but is held at 0.35 W/(m K).", "By the fitted force constants, the lowest optical mode at Γ is 158 cm⁻¹, moving the atoms mostly along b, with 77% of its kinetic energy on Ga and 23% on O (22% on O1); and the lowest mode of the waves that double the cell, at q = (1/2, 1/2, 0), is 89 cm⁻¹, moving the atoms mostly along b, with 46% of its kinetic energy on Ga, 30% on O (17% on O1 and 12% on O2) and 25% on V.", "A separate calculation of its harmonic spectrum, by frozen waves, found no imaginary mode at its own wavevectors."]}, "run_times": {"this_property": ["Drawing of randomly displaced supercells: 2 s on 4 vCPUs (AMD EPYC).", "r²SCAN single point, 104 runs: from 11 s (36 atoms, 6 k-points) to 31 s (60 atoms, 6 k-points) on 4 vCPUs (AMD EPYC), summing to 38 min.", "r²SCAN single point, 18 runs: from 10 s (60 atoms, 2×2×2 k-mesh) to 16 s (60 atoms, 12 k-points) on 16 vCPUs (AMD EPYC), summing to 3.8 min.", "r²SCAN DFPT permittivity and Born charges with their ground state (12 atoms, 60 k-points, further k-points of its own for the field's response): 5 s on 16 vCPUs (AMD EPYC).", "phono3py and FourPhonon, phonon Boltzmann transport with three-phonon scattering and randomly sampled four-phonon processes, after a fit of force constants to given forces (12 atoms, 810 three-phonon q-points): 5.4 min on 16 vCPUs (AMD EPYC).", "Together these used 5.0 vCPU-hours."]}}